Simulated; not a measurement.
{"formula": "C14H14O2S", "space_group": "Pc", "property": "electric field gradients and quadrupole couplings", "method": {"name": "r²SCAN+rVV10", "program": "dft", "known_error": "In our tests on 74 crystals, 83 quadrupole couplings of various elements lay typically 10% from the measured ones, and within 25% four times in five, though small ones can be far off."}, "notes": ["The gradients are for atoms at rest. Vzz is the tensor's principal value of largest size. A coupling is the size of eQVzz/h, for the isotope's tabulated quadrupole moment Q (Stone, IAEA, INDC(NDS)-0833, 2021). A site's number counts its element's sites in the structure's order.", "Our tests had no ²H. Where water or a CH₃, NH₃ or NH₄ group turns, a measured coupling is an average, and can be far smaller.", "The remaining notes are on the crystal's structure and ground state.", "In a crystal of molecules, the gap in r²SCAN+rVV10 was typically 35 to 45% narrower than by G₀W₀ in our tests."], "caution": "Some of these results are doubtful; see the notes after them.", "structure": {"cell": {"a": 7.369, "b": 5.574, "c": 15.409, "beta": 116.84}, "sites": [["C", "2a", 0, 0.0057, 0], ["C", "2a", 0.0416, 0.1711, 0.4477], ["C", "2a", 0.0524, 0.0337, 0.5974], ["C", "2a", 0.1359, 0.3856, 0.4909], ["C", "2a", 0.1454, 0.2481, 0.6415], ["C", "2a", 0.1877, 0.4223, 0.5885], ["C", "2a", 0.4923, 0.1226, 0.9906], ["C", "2a", 0.5482, 0.3256, 0.9559], ["C", "2a", 0.5472, 0.0994, 0.0892], ["C", "2a", 0.5713, 0.1331, 0.2884], ["C", "2a", 0.6619, 0.5042, 0.0206], ["C", "2a", 0.6588, 0.2802, 0.1542], ["C", "2a", 0.717, 0.4816, 0.119], ["C", "2a", 0.7186, 0.2661, 0.2614], ["H", "2a", 0.0204, 0.1022, 0.1389], ["H", "2a", 0.1684, 0.5199, 0.4489], ["H", "2a", 0.1811, 0.2805, 0.7169], ["H", "2a", 0.2596, 0.4106, 0.1224], ["H", "2a", 0.4051, 0.0186, 0.4407], ["H", "2a", 0.4235, 0.2219, 0.2572], ["H", "2a", 0.5023, 0.345, 0.8787], ["H", "2a", 0.5008, 0.0597, 0.6144], ["H", "2a", 0.5495, 0.0511, 0.7619], ["H", "2a", 0.6265, 0.1273, 0.3669], ["H", "2a", 0.7081, 0.3371, 0.4951], ["H", "2a", 0.7491, 0.4477, 0.292], ["H", "2a", 0.8044, 0.3783, 0.6693], ["H", "2a", 0.9278, 0.1714, 0.9647], ["O", "2a", 0.1086, 0.2553, 0.2978], ["O", "2a", 0.9441, 0.1314, 0.8038], ["S", "2a", 0.9691, 0.1245, 0.3229]], "relaxed_in": "r²SCAN+rVV10", "starting_structure": "a measured one from the Crystallography Open Database"}, "values": {"sites": {"C1": {"Vzz_1e21_V_per_m2": 3.22, "asymmetry": 0.2}, "C2": {"Vzz_1e21_V_per_m2": -2.18, "asymmetry": 0.21}, "C3": {"Vzz_1e21_V_per_m2": 3.24, "asymmetry": 0.1}, "C4": {"Vzz_1e21_V_per_m2": 3.27, "asymmetry": 0.21}, "C5": {"Vzz_1e21_V_per_m2": 3.49, "asymmetry": 0.04}, "C6": {"Vzz_1e21_V_per_m2": 3.07, "asymmetry": 0.08}, "C7": {"Vzz_1e21_V_per_m2": 3.0, "asymmetry": 0.07}, "C8": {"Vzz_1e21_V_per_m2": 2.93, "asymmetry": 0.22}, "C9": {"Vzz_1e21_V_per_m2": 2.93, "asymmetry": 0.09}, "C10": {"Vzz_1e21_V_per_m2": 1.18, "asymmetry": 0.07}, "C11": {"Vzz_1e21_V_per_m2": 3.04, "asymmetry": 0.12}, "C12": {"Vzz_1e21_V_per_m2": 2.25, "asymmetry": 0.84}, "C13": {"Vzz_1e21_V_per_m2": 3.2, "asymmetry": 0.12}, "C14": {"Vzz_1e21_V_per_m2": 1.98, "asymmetry": 0.31}, "H1": {"Vzz_1e21_V_per_m2": 2.8, "asymmetry": 0.05, "isotope": "2H", "quadrupole_coupling_size_MHz": 0.193, "highest_NQR_line_MHz": 0.147}, "H2": {"Vzz_1e21_V_per_m2": 2.8, "asymmetry": 0.06, "isotope": "2H", "quadrupole_coupling_size_MHz": 0.193, "highest_NQR_line_MHz": 0.148}, "H3": {"Vzz_1e21_V_per_m2": 2.83, "asymmetry": 0.04, "isotope": "2H", "quadrupole_coupling_size_MHz": 0.195, "highest_NQR_line_MHz": 0.149}, "H4": {"Vzz_1e21_V_per_m2": 2.91, "asymmetry": 0.06, "isotope": "2H", "quadrupole_coupling_size_MHz": 0.201, "highest_NQR_line_MHz": 0.154}, "H5": {"Vzz_1e21_V_per_m2": 2.84, "asymmetry": 0.05, "isotope": "2H", "quadrupole_coupling_size_MHz": 0.196, "highest_NQR_line_MHz": 0.149}, "H6": {"Vzz_1e21_V_per_m2": 2.8, "asymmetry": 0.03, "isotope": "2H", "quadrupole_coupling_size_MHz": 0.193, "highest_NQR_line_MHz": 0.146}, "H7": {"Vzz_1e21_V_per_m2": 2.91, "asymmetry": 0.06, "isotope": "2H", "quadrupole_coupling_size_MHz": 0.201, "highest_NQR_line_MHz": 0.154}, "H8": {"Vzz_1e21_V_per_m2": 2.87, "asymmetry": 0.07, "isotope": "2H", "quadrupole_coupling_size_MHz": 0.199, "highest_NQR_line_MHz": 0.152}, "H9": {"Vzz_1e21_V_per_m2": 2.82, "asymmetry": 0.04, "isotope": "2H", "quadrupole_coupling_size_MHz": 0.195, "highest_NQR_line_MHz": 0.148}, "H10": {"Vzz_1e21_V_per_m2": 2.82, "asymmetry": 0.04, "isotope": "2H", "quadrupole_coupling_size_MHz": 0.195, "highest_NQR_line_MHz": 0.148}, "H11": {"Vzz_1e21_V_per_m2": 2.91, "asymmetry": 0.06, "isotope": "2H", "quadrupole_coupling_size_MHz": 0.201, "highest_NQR_line_MHz": 0.154}, "H12": {"Vzz_1e21_V_per_m2": 2.61, "asymmetry": 0.01, "isotope": "2H", "quadrupole_coupling_size_MHz": 0.18, "highest_NQR_line_MHz": 0.136}, "H13": {"Vzz_1e21_V_per_m2": 2.76, "asymmetry": 0.07, "isotope": "2H", "quadrupole_coupling_size_MHz": 0.191, "highest_NQR_line_MHz": 0.146}, "H14": {"Vzz_1e21_V_per_m2": 2.86, "asymmetry": 0.05, "isotope": "2H", "quadrupole_coupling_size_MHz": 0.198, "highest_NQR_line_MHz": 0.151}, "O1": {"Vzz_1e21_V_per_m2": 12.1, "asymmetry": 0.13, "Vzz_axis": "towards a neighbouring S", "isotope": "17O", "quadrupole_coupling_size_MHz": 7.51, "highest_NQR_line_MHz": 2.24}, "O2": {"Vzz_1e21_V_per_m2": 12.0, "asymmetry": 0.1, "Vzz_axis": "towards a neighbouring S", "isotope": "17O", "quadrupole_coupling_size_MHz": 7.44, "highest_NQR_line_MHz": 2.23}, "S": {"Vzz_1e21_V_per_m2": -1.8, "asymmetry": 0.35, "isotope": "33S", "quadrupole_coupling_size_MHz": 3.01, "highest_NQR_line_MHz": 1.54}}}, "ground_state": {"method": "r²SCAN+rVV10", "program": "dft", "energy_above_hull_meV_per_atom": 171, "magnetic_order": "none"}, "notes_on_the_results": {"notes": ["By Löwdin's projections, O1's p orbital along the axis of Vzz holds 1.45 electrons, and the two across it 1.76 each on average; O2's p orbital along the axis of Vzz holds 1.45 electrons, and the two across it 1.76 each on average. These counts move charge from anions to cations, so they compare only between sites with like neighbours, and to about 0.03 electron. In our tests such counts followed large changes of a gradient, but not always those of about 10%.", "Where the asymmetry is near 1, Vzz's sign and axis say little.", "The remaining notes are on the crystal's structure and ground state.", "Its volume ends 5% smaller than in the measured structure from which it began. The calculation leaves out thermal and zero-point expansion."]}, "run_times": {"this_property": ["r²SCAN+rVV10 single point with electric field gradients (62 atoms, 80 k-points): 36 s on 16 vCPUs (Intel Xeon).", "r²SCAN+rVV10 single point (62 atoms, 80 k-points): 95 s on 16 vCPUs (Intel Xeon).", "Together these used 35 vCPU-minutes."]}}